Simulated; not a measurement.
{"series": "Core levels after adsorption of compounds of Al on amorphous Si₂N₂O with 1.7 NH₂, 3.4 OH and 3.4 NH per nm²", "what_changes": "the ligands", "about": "These values are gathered from the members' own records, and the series may have further members that aren't given here. A pair of members is compared in the methods that have both. The methods disagree on it if two put it in opposite orders, each by more than any stated margin, and it's otherwise too close to tell if one is within that margin. Signs are counted likewise. A percentage is null where the mean size is within the margin. Agreement between methods doesn't show that they're right.", "quantities": [{"quantity": "Al 2p3/2 binding energy from the clean face's vacuum level, in eV", "methods_and_checks": ["Plane-wave PAW DFT in VASP 6.6.1, as the difference of total energies with and without a core hole, corrected on a surface for the hole's periodic images. Each functional takes the same structure, which r²SCAN+rVV10 in our DFT code relaxed, mostly from a learned potential's proposal. Each element's binding energies are tied to one measured line, so the functionals' agreement on their size shows little, and it's their changes between members that test them. The runs have a frozen core, and on our test molecules r²SCAN's 2p shifts of Al, Si, P and S were on average 6 to 7% larger than all-electron PySCF's, by up to 0.6 eV, and some metals' were off by as large a share or more. A small shift whose initial- and final-state parts nearly cancel can be off by a larger one. A member with unlike atoms of an element gives the sort that its note names. Unless the quantity names an element, that atom can be of another element from one member to the next, as the one that binds comes first. Outside metals each face has its own zero, its vacuum level, so a change of binding energy between faces includes that of their potentials, and spectra wouldn't show it as it stands. Members can differ in their site and coverage, and their own records have the known errors."], "members": [{"member": "AlCl3", "note": "2p3/2 of Al in AlCl3, bonded to 3 Cl, and to O of the surface; its sort is unchecked against measurements", "r²SCAN": 79.03, "HSE06": 78.97, "PBEsol": 78.8}, {"member": "AlMe2Cl", "note": "2p3/2 of Al in AlMe2Cl, bonded to 2 C and Cl, and to O of the surface; its sort is unchecked against measurements", "r²SCAN": 78.45, "HSE06": 78.4, "PBEsol": 78.3}, {"member": "AlMe3", "note": "2p3/2 of Al in AlMe3, bonded to 3 C, and to O of the surface; its sort is unchecked against measurements", "r²SCAN": 77.19, "HSE06": 77.11, "PBEsol": 77.09}], "agreement": {"margin": 0.1, "all methods": {"on_each_member's_sign": {"agree": 3, "disagree": 0}, "on_each_pair's_order": {"agree": 3, "disagree": 0}}, "HSE06 against r²SCAN": {"on_each_member's_sign": {"agree": 3, "disagree": 0}, "on_each_pair's_order": {"agree": 3, "disagree": 0}, "mean_difference": -0.0633, "mean_absolute_difference_as_percent_of_the_mean_size": 0.1, "mean_absolute_difference_in_changes_between_members_as_percent_of_their_mean_size": 1.6}, "PBEsol against r²SCAN": {"on_each_member's_sign": {"agree": 3, "disagree": 0}, "on_each_pair's_order": {"agree": 3, "disagree": 0}, "mean_difference": -0.16, "mean_absolute_difference_as_percent_of_the_mean_size": 0.2, "mean_absolute_difference_in_changes_between_members_as_percent_of_their_mean_size": 7.1}}}, {"quantity": "shift of the named atom's line from the free molecule's, in eV", "methods_and_checks": ["Plane-wave PAW DFT in VASP 6.6.1, as the difference of total energies with and without a core hole, corrected on a surface for the hole's periodic images. Each functional takes the same structure, which r²SCAN+rVV10 in our DFT code relaxed, mostly from a learned potential's proposal. Each element's binding energies are tied to one measured line, so the functionals' agreement on their size shows little, and it's their changes between members that test them. The runs have a frozen core, and on our test molecules r²SCAN's 2p shifts of Al, Si, P and S were on average 6 to 7% larger than all-electron PySCF's, by up to 0.6 eV, and some metals' were off by as large a share or more. A small shift whose initial- and final-state parts nearly cancel can be off by a larger one. A member with unlike atoms of an element gives the sort that its note names. Unless the quantity names an element, that atom can be of another element from one member to the next, as the one that binds comes first. Outside metals each face has its own zero, its vacuum level, so a change of binding energy between faces includes that of their potentials, and spectra wouldn't show it as it stands. Members can differ in their site and coverage, and their own records have the known errors."], "members": [{"member": "AlCl3", "note": "2p3/2 of Al in AlCl3, bonded to 3 Cl, and to O of the surface; counted from free AlCl3's Al bonded to 3 Cl; its sort is unchecked against measurements", "r²SCAN": -3.61, "HSE06": -3.67, "PBEsol": -3.61}, {"member": "AlMe2Cl", "note": "2p3/2 of Al in AlMe2Cl, bonded to 2 C and Cl, and to O of the surface; counted from free AlMe2Cl's Al bonded to 2 C and Cl; its sort is unchecked against measurements", "r²SCAN": -2.01, "HSE06": -2.04, "PBEsol": -2.07}, {"member": "AlMe3", "note": "2p3/2 of Al in AlMe3, bonded to 3 C, and to O of the surface; counted from free AlMe3's Al bonded to 3 C; its sort is unchecked against measurements", "r²SCAN": -2.15, "HSE06": -2.19, "PBEsol": -2.22}], "agreement": {"margin": 0.1, "all methods": {"on_each_member's_sign": {"agree": 3, "disagree": 0}, "on_each_pair's_order": {"agree": 3, "disagree": 0}}, "HSE06 against r²SCAN": {"on_each_member's_sign": {"agree": 3, "disagree": 0}, "on_each_pair's_order": {"agree": 3, "disagree": 0}, "mean_difference": -0.0433, "mean_absolute_difference_as_percent_of_the_mean_size": 1.7, "mean_absolute_difference_in_changes_between_members_as_percent_of_their_mean_size": 1.9}, "PBEsol against r²SCAN": {"on_each_member's_sign": {"agree": 3, "disagree": 0}, "on_each_pair's_order": {"agree": 3, "disagree": 0}, "mean_difference": -0.0433, "mean_absolute_difference_as_percent_of_the_mean_size": 1.7, "mean_absolute_difference_in_changes_between_members_as_percent_of_their_mean_size": 4.4}}}, {"quantity": "Cl 2p3/2 binding energy from the clean face's vacuum level, in eV", "methods_and_checks": ["Plane-wave PAW DFT in VASP 6.6.1, as the difference of total energies with and without a core hole, corrected on a surface for the hole's periodic images. Each functional takes the same structure, which r²SCAN+rVV10 in our DFT code relaxed, mostly from a learned potential's proposal. Each element's binding energies are tied to one measured line, so the functionals' agreement on their size shows little, and it's their changes between members that test them. The runs have a frozen core, and on our test molecules r²SCAN's 2p shifts of Al, Si, P and S were on average 6 to 7% larger than all-electron PySCF's, by up to 0.6 eV, and some metals' were off by as large a share or more. A small shift whose initial- and final-state parts nearly cancel can be off by a larger one. A member with unlike atoms of an element gives the sort that its note names. Unless the quantity names an element, that atom can be of another element from one member to the next, as the one that binds comes first. Outside metals each face has its own zero, its vacuum level, so a change of binding energy between faces includes that of their potentials, and spectra wouldn't show it as it stands. Members can differ in their site and coverage, and their own records have the known errors."], "members": [{"member": "AlCl3", "note": "2p3/2 of Cl in AlCl3, bonded to Al; its sort is unchecked against measurements", "r²SCAN": 203.25, "HSE06": 203.23, "PBEsol": 203.29}, {"member": "AlMe2Cl", "note": "2p3/2 of Cl in AlMe2Cl, bonded to Al; its sort is unchecked against measurements", "r²SCAN": 203.94, "HSE06": 203.91, "PBEsol": 203.96}], "agreement": {"margin": 0.1, "all methods": {"on_each_member's_sign": {"agree": 2, "disagree": 0}, "on_each_pair's_order": {"agree": 1, "disagree": 0}}, "HSE06 against r²SCAN": {"on_each_member's_sign": {"agree": 2, "disagree": 0}, "on_each_pair's_order": {"agree": 1, "disagree": 0}, "mean_difference": -0.025, "mean_absolute_difference_as_percent_of_the_mean_size": 0.0, "mean_absolute_difference_in_changes_between_members_as_percent_of_their_mean_size": 1.4}, "PBEsol against r²SCAN": {"on_each_member's_sign": {"agree": 2, "disagree": 0}, "on_each_pair's_order": {"agree": 1, "disagree": 0}, "mean_difference": 0.03, "mean_absolute_difference_as_percent_of_the_mean_size": 0.0, "mean_absolute_difference_in_changes_between_members_as_percent_of_their_mean_size": 2.9}}}, {"quantity": "shift from the substrate's own line, of a surface atom that the species has changed, in eV", "methods_and_checks": ["Plane-wave PAW DFT in VASP 6.6.1, as the difference of total energies with and without a core hole, corrected on a surface for the hole's periodic images. Each functional takes the same structure, which r²SCAN+rVV10 in our DFT code relaxed, mostly from a learned potential's proposal. Each element's binding energies are tied to one measured line, so the functionals' agreement on their size shows little, and it's their changes between members that test them. The runs have a frozen core, and on our test molecules r²SCAN's 2p shifts of Al, Si, P and S were on average 6 to 7% larger than all-electron PySCF's, by up to 0.6 eV, and some metals' were off by as large a share or more. A small shift whose initial- and final-state parts nearly cancel can be off by a larger one. A member with unlike atoms of an element gives the sort that its note names. Unless the quantity names an element, that atom can be of another element from one member to the next, as the one that binds comes first. Outside metals each face has its own zero, its vacuum level, so a change of binding energy between faces includes that of their potentials, and spectra wouldn't show it as it stands. Members can differ in their site and coverage, and their own records have the known errors."], "members": [{"member": "AlCl3", "note": "1s of surface O bonded to Si, and to Al of the species; its sort is unchecked against measurements", "r²SCAN": -0.55, "HSE06": -0.56, "PBEsol": -0.49}, {"member": "AlMe2Cl", "note": "1s of surface O bonded to H and Si, and to Al of the species; its sort is unchecked against measurements", "r²SCAN": 1.48, "HSE06": 1.48, "PBEsol": 1.37}, {"member": "AlMe3", "note": "1s of surface O bonded to H and Si, and to Al of the species; its sort is unchecked against measurements", "r²SCAN": 1.39, "HSE06": 1.38, "PBEsol": 1.29}], "agreement": {"margin": 0.1, "all methods": {"on_each_member's_sign": {"agree": 3, "disagree": 0}, "on_each_pair's_order": {"agree": 2, "disagree": 0, "too_close_to_tell": 1}}, "HSE06 against r²SCAN": {"on_each_member's_sign": {"agree": 3, "disagree": 0}, "on_each_pair's_order": {"agree": 2, "disagree": 0, "too_close_to_tell": 1}, "mean_difference": -0.00667, "mean_absolute_difference_as_percent_of_the_mean_size": 0.6, "mean_absolute_difference_in_changes_between_members_as_percent_of_their_mean_size": 0.5}, "PBEsol against r²SCAN": {"on_each_member's_sign": {"agree": 3, "disagree": 0}, "on_each_pair's_order": {"agree": 2, "disagree": 0, "too_close_to_tell": 1}, "mean_difference": -0.05, "mean_absolute_difference_as_percent_of_the_mean_size": 7.9, "mean_absolute_difference_in_changes_between_members_as_percent_of_their_mean_size": 8.4}}}, {"quantity": "C 1s binding energy from the clean face's vacuum level, in eV", "methods_and_checks": ["Plane-wave PAW DFT in VASP 6.6.1, as the difference of total energies with and without a core hole, corrected on a surface for the hole's periodic images. Each functional takes the same structure, which r²SCAN+rVV10 in our DFT code relaxed, mostly from a learned potential's proposal. Each element's binding energies are tied to one measured line, so the functionals' agreement on their size shows little, and it's their changes between members that test them. The runs have a frozen core, and on our test molecules r²SCAN's 2p shifts of Al, Si, P and S were on average 6 to 7% larger than all-electron PySCF's, by up to 0.6 eV, and some metals' were off by as large a share or more. A small shift whose initial- and final-state parts nearly cancel can be off by a larger one. A member with unlike atoms of an element gives the sort that its note names. Unless the quantity names an element, that atom can be of another element from one member to the next, as the one that binds comes first. Outside metals each face has its own zero, its vacuum level, so a change of binding energy between faces includes that of their potentials, and spectra wouldn't show it as it stands. Members can differ in their site and coverage, and their own records have the known errors."], "members": [{"member": "AlMe2Cl", "note": "1s of C in AlMe2Cl, bonded to 3 H and Al; its sort is unchecked against measurements", "r²SCAN": 287.94, "HSE06": 287.98, "PBEsol": 288.01}, {"member": "AlMe3", "note": "1s of C in AlMe3, bonded to 3 H and Al; its sort is unchecked against measurements", "r²SCAN": 287.87, "HSE06": 287.89, "PBEsol": 287.94}], "agreement": {"margin": 0.1, "all methods": {"on_each_member's_sign": {"agree": 2, "disagree": 0}, "on_each_pair's_order": {"agree": 0, "disagree": 0, "too_close_to_tell": 1}}, "HSE06 against r²SCAN": {"on_each_member's_sign": {"agree": 2, "disagree": 0}, "on_each_pair's_order": {"agree": 0, "disagree": 0, "too_close_to_tell": 1}, "mean_difference": 0.03, "mean_absolute_difference_as_percent_of_the_mean_size": 0.0, "mean_absolute_difference_in_changes_between_members_as_percent_of_their_mean_size": null}, "PBEsol against r²SCAN": {"on_each_member's_sign": {"agree": 2, "disagree": 0}, "on_each_pair's_order": {"agree": 0, "disagree": 0, "too_close_to_tell": 1}, "mean_difference": 0.07, "mean_absolute_difference_as_percent_of_the_mean_size": 0.0, "mean_absolute_difference_in_changes_between_members_as_percent_of_their_mean_size": null}}}]}